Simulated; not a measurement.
{"formula": "PtAgZn4", "space_group": "C2/m", "property": "plasma frequency and Fermi velocity", "method": {"name": "r²SCAN", "program": "The DFT code and BoltzTraP2 26.3.1", "known_error": "In our tests on 28 metals, its plasma frequencies missed the measured ones by 13% in the median and were mostly too high, most of all in the magnets Fe and FeSn, at 1.7 and 2.6 times the measured."}, "notes": ["BoltzTraP2 interpolated the bands from 1748 irreducible k-points. The sums over the Fermi surface are at 300 K, without spin–orbit coupling. The plasma frequency is Drude's, unscreened. All electrons are taken to have one mean free path λ, which isn't calculated. Correlations that make electrons heavier are left out."], "structure": {"cell": {"a": 9.168, "b": 2.865, "c": 7.237, "beta": 113.24}, "sites": [["Pt", "2a", 0, 0, 0], ["Ag", "2c", 0, 0, 0.5], ["Zn", "4i", 0.329, 0, 0.6732], ["Zn", "4i", 0.3348, 0, 0.1584]], "relaxed_in": "r²SCAN", "starting_structure": "a calculated one from the Alexandria database"}, "values": {"plasma_frequency_eV": 7.08, "rms_fermi_velocity_1e5_m_per_s": 10.5, "resistivity_times_mean_free_path_1e-16_ohm_m2": 10.9, "lowest_plasma_frequency_eV": 6.27, "highest_plasma_frequency_eV": 7.8, "resistivity_times_mean_free_path_along_best_axis_1e-16_ohm_m2": 9.28, "resistivity_times_mean_free_path_along_worst_axis_1e-16_ohm_m2": 12.5}, "ground_state": {"method": "r²SCAN", "program": "dft", "energy_above_hull_meV_per_atom": 75, "magnetic_order": "none"}, "notes_on_the_results": {"notes": ["The plasma frequency is 7.80 eV at 7° from [10−1], 7.09 at 7° from [101] and 6.27 along b, with a root mean square of 7.08. On their own k-mesh, these sums have 0.25 states per eV and atom at the Fermi level.", "The resistivity times λ is 9.28 × 10⁻¹⁶ Ω m² at 3° from [10−1], 11.5 at 12° from [101] and 12.5 along b, with a harmonic mean of 10.9."]}, "run_times": {"this_property": ["r²SCAN single point with band energies, 5 runs (6 atoms, 576 k-points): from 6 s (bands at 257 k-points) to 12 s (bands at 1,748 k-points) on 16 vCPUs (AMD EPYC), summing to 52 s.", "BoltzTraP2, band interpolation and Boltzmann transport, 3 runs (6 atoms, 4 bands): from 11 s (257 irreducible k-points) to 18 s (1,748 irreducible k-points) on 4 vCPUs (Intel Xeon), summing to 41 s.", "Together these used 17 vCPU-minutes."]}}